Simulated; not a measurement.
{"formula": "Na2InNpSe4", "space_group": "P2/m", "property": "magnetic ground state among collinear orders", "method": {"name": "r²SCAN+rVV10", "program": "dft", "known_error": "On compounds of Ce, Yb and the actinides in our tests, it told rightly whether a magnet has a net moment or is an antiferromagnet in 29 of 41, and gave moments to 30 of 43 that have no magnetic order."}, "notes": ["The moments are spins alone, and a site's is that within a sphere whose radius is about 0.4 of its atom's shortest bond.", "A label such as Se2 counts that element's sites, in the structure's order.", "The values with spin–orbit coupling rest on a further run, with no atom moved and the spins started along c. All the others leave it out. A small change in an actinide's spin doesn't show that the coupling matters little.", "The polarisation is averaged over about 0.1 eV.", "A partly filled 5f shell has several states in r²SCAN, and a calculation can end in one that is up to 0.1 eV per atom above the lowest, with another gap and another ranking of the magnetic orders.", "The moments on neptunium are the spins alone, without the orbital moment, which opposes the spin and is usually as large or larger. The real moments on neptunium, and their order, may be quite different, or they may vanish.", "r²SCAN puts the filled 5f levels of neptunium too high and the empty ones too low, which can close a gap, and then makes its magnetic order and spin polarisation unreliable.", "r²SCAN+rVV10 can give a metal moments that are too large, or that the real one lacks, and can choose the wrong order."], "caution": "Some of these results are doubtful; see the notes after them.", "values": {"magnetic_order": "ferromagnetic", "kind_of_order_is_decided_in_this_method": false, "net_moment_μB_per_formula_unit": 3.93, "magnetisation_T": 0.23, "site_moments_μB": {"Np": 3.65, "Se2": -0.04}, "spin_polarisation_at_fermi_level_percent": 58, "with_spin_orbit": {"sizes_of_spin_moments_μB": {"Np": 3.49}, "net_spin_moment_μB_per_formula_unit": 3.79}, "without_it_on_the_same_k_points": {"sizes_of_spin_moments_μB": {"Np": 3.65}, "net_spin_moment_μB_per_formula_unit": 3.96}, "list_of_orders": [{"order": "spins opposed in none of the Np–Np pairs at 4.09 Å, none at 7.20 Å and all at 7.28 Å", "energy_meV_per_magnetic_atom": -0.4}, {"order": "parallel spins", "energy_meV_per_magnetic_atom": 0}, {"order": "spins opposed in none of the Np–Np pairs at 4.09 Å, all at 7.20 Å and none at 7.28 Å", "energy_meV_per_magnetic_atom": 3.1}, {"order": "spins opposed in none of the Np–Np pairs at 4.09 Å, all at 7.20 Å and all at 7.28 Å", "energy_meV_per_magnetic_atom": 4.4}, {"order": "spins opposed in all of the Np–Np pairs at 4.09 Å, all at 7.20 Å and all at 7.28 Å", "energy_meV_per_magnetic_atom": 38}]}, "structure": {"cell": {"a": 7.198, "b": 4.09, "c": 7.279, "beta": 109.24}, "sites": [["Na", "1a", 0, 0, 0], ["Na", "1e", 0.5, 0.5, 0], ["In", "1f", 0, 0.5, 0.5], ["Np", "1g", 0.5, 0, 0.5], ["Se", "2m", 0.2293, 0, 0.7266], ["Se", "2n", 0.247, 0.5, 0.2623]], "relaxed_in": "r²SCAN+rVV10", "starting_structure": "a calculated one from the Alexandria database"}, "ground_state": {"method": "r²SCAN+rVV10", "program": "dft", "energy_above_hull_meV_per_atom": 37}, "notes_on_the_results": {"notes": ["By their coarse meshes of k-points, the list's energies can be several meV off.", "The magnetic order is undecided, since the lowest states are too close to rank with confidence. One of them has opposed spins and no net moment, and the values are for another.", "No state is clearly lower than this one, of those found from nine collinear starts. The list's distances and energies, per Np, are from rougher runs with fewer k-points, on the structure relaxed from parallel spins. With the full k-points, and relaxed only where that promised a gain, the best other state lies 0.2 meV per Np lower. That is so slight that parallel spins are shown by convention. The list leaves out further states, from +32 up."]}}